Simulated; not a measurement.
{"formula": "Y2Zn5Ga3", "space_group": "Ibam", "property": "optical response and colour of a metal", "method": {"name": "r²SCAN", "program": "dft", "known_error": "In our tests on 21 metals, its reflectance near 633 nm missed the measured one by 4 percentage points in the median, but by 19 to 28 in copper, TiN and AuAl₂, and in an earlier test by 38 in VN."}, "notes": ["The spectrum is that of independent particles, without local fields or spin–orbit coupling. The free electrons' damping isn't calculated, but taken as 0.1 eV. The transitions between bands are smeared by 0.1 eV, and their lifetimes, which would smooth peaks and dips, are left out.", "A reflectance is a flat surface's at normal incidence, and the colour is that of its mirror reflection in daylight. They and ε are means over polarisations. The film is free-standing and has that mean ε, and the sunlight is AM1.5G. The sphere is far smaller than the wavelength, and a value for a range is a mean over photon energy. The dip is the lowest clear local minimum from 390 to 750 nm, and its place is only rough.", "The lowest plasmon is taken as the first energy at which ε₁ rises through zero with an ε₂ under 2, or under 5 if that zero is sharp. The strongest peak of energy loss can lie far higher. Over 8 eV ε₁ often grazes zero, so the plasmon can be many eV wide, and another zero could have counted. Its energy hasn't been tested against measurement."], "structure": {"cell": {"a": 10.583, "b": 11.599, "c": 5.807}, "sites": [["Y", "8j", 0.2476, 0.3756, 0], ["Zn", "4a", 0, 0, 0.25], ["Zn", "8g", 0, 0.2464, 0.25], ["Zn", "8j", 0.1337, 0.6278, 0], ["Ga", "4b", 0.5, 0, 0.25], ["Ga", "8j", 0.1404, 0.1252, 0]], "relaxed_in": "r²SCAN", "starting_structure": "a calculated one from the Alexandria database"}, "values": {"unscreened_plasma_energy_of_free_electrons_eV": 5.09, "least_unscreened_plasma_energy_over_polarisations_eV": 4.86, "polarisation_of_plasmon_and_onset": "none, as they are those of the mean ε", "lowest_plasmon_eV": 13.69, "interband_onset_eV": null, "reflectance_percent": {"450 nm": 53, "550 nm": 53, "633 nm": 53, "650 nm": 54}, "permittivity_at_633_nm": {"ε1": -0.15, "ε2": 19}, "dip_in_reflectance": {"wavelength_nm": 580, "reflectance_percent": 51}, "interband_ε2": {"0.5 eV": 41, "0.75 eV": 26, "1 eV": 21, "1.25 eV": 21, "1.5 eV": 23, "2 eV": 18, "3 eV": 17, "5 eV": 8.2}, "plasmonic_quality_−ε1/ε2_at_633_nm": 0.01, "colour_CIELAB": {"L*": 78, "a*": -1, "b*": -1, "C*": 1}, "sunlight_absorbed_by_an_opaque_piece_percent": 40, "daylight_through_a_10_nm_film_percent": 23, "width_of_hyperbolic_range_eV": 0.0, "absorption_of_a_small_sphere_in_water_um2_per_um3": {"400 to 700 nm": 14, "700 to 1350 nm": 6.0}, "mean_interband_ε2_from_800_to_2500_nm": 25}, "ground_state": {"method": "r²SCAN", "program": "dft", "energy_above_hull_meV_per_atom": 6, "magnetic_order": "none"}, "notes_on_the_results": {"notes": ["The free electrons' plasma energy is 5.09 eV (5.4 along a, 5.0 along b and 4.9 along c). The mean ε₁ first rises through zero at 1.97 eV, but with an ε₂ of 19 that is too damped to count as a plasmon. The lowest zero that is sharp, or has little loss, is the plasmon at 13.69 eV.", "The mean ε₂ of the transitions between bands is already over 1 at 0.3 eV, the lowest energy that is looked at, so no onset is given. A clear window, in which it stays under 1 just above the plasmon, is looked for only where the plasmon lies under 5 eV.", "At 633 nm, by axis, ε is −2.3 + 20i along a, 0.94 + 18i along b and 0.95 + 18i along c. Depending on the polarisation, it reflects 56% along a, 51% along b and 52% along c, a contrast of 5 points.", "The absorption of a small sphere of it in water has no strong, clear peak between 0.5 and 5 eV, but rises to 55 μm² per μm³ by 5 eV. The sphere's plasmon needs ε₁ near −3.5 and a small ε₂.", "From 1.90 eV to 2.52 eV, ε₁ is negative for one polarisation and positive for another, and that is the widest of several such stretches. But to count as hyperbolic it has to be larger in size than ε₂ in both, and no such range is 0.05 eV wide. Within that stretch it comes nearest at 2.03 eV, where ε is −2.3 + 19i along a, 2.2 + 18i along b and 2.3 + 18i along c."]}, "run_times": {"this_property": ["r²SCAN single point with independent-particle optics (20 atoms, 160 k-points, 80-point k-mesh for the optics, 248 bands, k·p interpolation between the k-points): 63 s on 16 vCPUs (AMD EPYC)."]}}